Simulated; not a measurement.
{"formula": "Cs4OF2", "space_group": "Pbam", "property": "electric field gradients and quadrupole couplings", "method": {"name": "r²SCAN+rVV10", "program": "dft", "known_error": "In our tests on 74 crystals, 83 quadrupole couplings of various elements lay typically 10% from the measured ones, and within 25% four times in five, though small ones can be far off."}, "notes": ["The gradients are for atoms at rest. Vzz is the tensor's principal value of largest size. A coupling is the size of eQVzz/h, for the isotope's tabulated quadrupole moment Q (Stone, IAEA, INDC(NDS)-0833, 2021). A site's number counts its element's sites in the structure's order.", "The remaining notes are on the crystal's structure and ground state.", "The gap in r²SCAN+rVV10 is typically 20 to 30% too narrow, by our tests."], "caution": "Some of these results are doubtful; see the notes after them.", "values": {"sites": {"Cs1": {"Vzz_1e21_V_per_m2": 3.66, "asymmetry": 0.06, "isotope": "133Cs", "quadrupole_coupling_size_MHz": 0.303, "highest_NQR_line_MHz": 0.065}, "Cs2": {"Vzz_1e21_V_per_m2": 6.29, "asymmetry": 0.98, "isotope": "133Cs", "quadrupole_coupling_size_MHz": 0.521, "highest_NQR_line_MHz": 0.1}, "O": {"Vzz_1e21_V_per_m2": 1.16, "asymmetry": 0.34, "Vzz_axis": "at 73° to its shortest bond (to Cs)", "isotope": "17O", "quadrupole_coupling_size_MHz": 0.718, "highest_NQR_line_MHz": 0.211}, "F": {"Vzz_1e21_V_per_m2": 0.79, "asymmetry": 0.21}}}, "structure": {"cell": {"a": 7.493, "b": 12.502, "c": 4.236}, "sites": [["Cs", "4g", 0.1221, 0.2097, 0], ["Cs", "4h", 0.2496, 0.9619, 0.5], ["O", "2a", 0, 0, 0], ["F", "4h", 0.0966, 0.6858, 0.5]], "relaxed_in": "r²SCAN+rVV10", "starting_structure": "a guess, made by putting other elements into another crystal's structure, and relaxing or resizing it with learned potentials"}, "ground_state": {"method": "r²SCAN+rVV10", "program": "dft", "energy_above_hull_meV_per_atom": 4, "magnetic_order": "none"}, "notes_on_the_results": {"notes": ["By Löwdin's projections, O's p orbital along the axis of Vzz holds 1.62 electrons, and the two across it 1.63 each on average. These counts move charge from anions to cations, so they compare only between sites with like neighbours, and to about 0.03 electron. In our tests an imbalance of under 0.2 electron followed the gradient poorly.", "Where the asymmetry is near 1, Vzz's sign and axis say little.", "The remaining notes are on the crystal's structure and ground state.", "Learned potentials relaxed some other structures of this formula and put them higher, and DFT didn't calculate them, so one may still be lower."]}, "run_times": {"this_property": ["r²SCAN+rVV10 single point with electric field gradients (14 atoms, 135 k-points): 8 s on 16 vCPUs (Intel Xeon).", "r²SCAN+rVV10 single point (14 atoms, 135 k-points): 14 s on 16 vCPUs (Intel Xeon).", "Together these used 5.9 vCPU-minutes."]}}